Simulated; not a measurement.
{"material": "amorphous SiO₂/largely crystalline HfO₂ with an oxide layer of 50% In and 50% Ti", "family": "dipole layers between amorphous silica and largely crystalline hafnia", "design": {"dopant": "In", "codopant": "Ti", "share": 50}, "added_cations_1e14_per_cm2": {"In": 3.63, "Ti": 3.63}, "method": "Learned potentials made this structure. NEP89 quenched the two films, and PET-MAD relaxed them, and then, with every mass set to 25 u, melted the middle of the stack at 5000 K, held it at 3200 K for 4.5 ps, cooled it to 1400 K in 9 ps and then to 100 K, and relaxed it. r²SCAN at 500 eV (PAW, Γ point, dipole correction) then relaxed it for up to 12 steps, towards 0.12 eV/Å. Atoms tagged 0 stayed where the potentials put them, and those tagged 2 moved as one body. The undoped stacks' and crystalline oxides' values were calculated beforehand in the DFT code, with the same PAW files. A threshold shift is the vacuum step of a blank, which is the same stack with a layer of HfO₂, less this stack's.", "check_against_measurements": "This method missed its check: for six elements, differences between mean shifts were 0.32 V off, where 0.25 was allowed and predicting no change gives 0.44. That supports a large change's direction, and not its size. The other quantities are unchecked. No measured shift was compared for In. Measured with Ti alone, in other stacks: about +0.25 V for 1 nm of its oxide (Maeng et al., Applied Physics Letters 96, 082905, 2010).", "limits": "There is no silicon channel, gate metal or fixed charge, and the layer was put at the interface by hand. The potentials have no explicit long-range electrostatics. PET-MAD's energies favour large dipoles more than r²SCAN's do, so it probably exaggerates differences between layers. The slab's free faces can set its gap. The melt's height is fixed by an assumed volume for each oxide, which the added thickness mostly repeats.", "note": "This is one small glass. Its step scatters from glass to glass by 0.6 to 1.2 V, depending on the layer, so only the mean of many is a prediction. A state's shares are as the DFT code divides it among the atoms, and another division would give other shares.", "zero_of_the_shifts": "The blank only adds HfO₂ to HfO₂, which should shift nothing, yet its vacuum step lies 0.26 ± 0.05 V from that of the stack with no layer, for an unknown cause. So the zero of these shifts is unsure by about that much, and those from the blank were mostly more negative than the measured ones. This layer's mean shift is negative from the blank and positive from the stack with no layer, so the calculation doesn't show which way it moves a threshold.", "threshold_shift_of_all_cells_V": {"mean": -0.048, "standard_error": 0.059, "cells": 126, "mean_from_the_stack_with_no_layer": 0.223}, "r2SCAN": {"vacuum_step_hafnia_less_silica_eV": -1.599, "slab_gap_eV": 3.741, "highest_filled_state_shares": {"O": 0.95, "Si": 0.0, "Hf": 0.04, "Ti": 0.0, "In": 0.01}, "lowest_empty_state_shares": {"O": 0.43, "Si": 0.02, "Hf": 0.04, "Ti": 0.24, "In": 0.27}, "threshold_shift_V": 0.825, "largest_force_left_eV_per_angstrom": 0.293, "dopants": {"In": {"effective_coordination_number": 4.39, "oxygen_bond_angstrom": 2.113, "share_of_its_oxygens_on_Si": 0.56, "share_of_its_oxygens_on_Hf": 0.38}, "Ti": {"effective_coordination_number": 4.1, "oxygen_bond_angstrom": 1.836, "share_of_its_oxygens_on_Si": 0.44, "share_of_its_oxygens_on_Hf": 0.38}}, "Si_O_Si_bridges": 41, "oxygens_on_one_Si": 14, "O_O_bonds": 0}, "structure_from_the_learned_potentials": {"cell_angstrom": [10.5, 10.5, 29.0], "elements": "O O O O O O Si O O O O Si O Si O O O O O O Si Si O O O Si O O Si Si O O Si O O O Si Si O O O Si O Si O Si O O O O O Si Si Si O O Si Si O Si O Si O Si O O O Si O O O Si O O O Hf O O O Hf Hf Hf O O O Hf Hf O O O O O O O O O O O Hf O O Hf O Hf O Hf O O Hf Hf O O Hf O O Hf Hf Hf O O O O O Hf Hf Hf O O O O O O Hf O O O Hf Hf O O Hf Hf O O O O O O O Ti O Ti Ti In O O In Ti In O O In O O O O", "tags": "1000110101101101010001000110101111010011010010111001100011011011001000101211222212112122121222211111122121122121211221122221211112122112111222121111111111111111111111", "positions_angstrom": [[9.442, 1.138, 14.146], [0.661, 9.747, 8.15], [6.392, 0.08, 5.885], [7.056, 6.276, 7.774], [9.875, 6.1, 13.742], [6.399, 4.85, 9.686], [3.548, 4.322, 8.396], [2.255, 10.063, 13.194], [1.014, 5.761, 5.527], [1.771, 9.297, 10.678], [7.961, 5.034, 16.113], [2.032, 4.522, 5.826], [3.414, 7.864, 12.103], [6.244, 8.696, 9.733], [0.21, 8.219, 6.032], [8.704, 1.948, 9.383], [8.786, 9.761, 6.874], [3.778, 5.341, 9.614], [6.623, 9.384, 8.299], [3.448, 2.837, 9.044], [7.683, 5.137, 8.705], [4.267, 6.707, 12.86], [4.848, 4.446, 7.427], [6.923, 8.059, 5.949], [3.56, 4.6, 5.174], [10.253, 6.339, 9.518], [7.114, 9.121, 14.624], [0.083, 6.417, 7.938], [1.557, 10.277, 9.418], [8.781, 2.547, 7.899], [5.232, 6.036, 11.741], [4.386, 3.224, 12.807], [2.105, 8.823, 12.191], [0.96, 7.844, 12.793], [0.452, 0.403, 5.771], [0.753, 5.492, 10.431], [10.4, 6.648, 6.328], [6.131, 1.59, 6.452], [10.145, 7.858, 10.089], [9.315, 3.774, 13.526], [1.228, 3.154, 5.377], [8.984, 8.619, 10.891], [7.602, 1.926, 7.011], [0.953, 1.858, 6.338], [9.104, 10.22, 10.732], [5.069, 4.354, 5.82], [8.801, 5.644, 9.756], [5.285, 7.409, 9.5], [9.651, 2.133, 11.715], [2.431, 1.623, 6.947], [10.278, 2.245, 7.392], [9.687, 1.188, 10.42], [8.878, 2.258, 13.135], [3.51, 1.493, 8.139], [5.62, 2.829, 5.5], [5.017, 1.381, 7.605], [10.038, 7.699, 13.533], [5.213, 5.909, 10.12], [8.871, 6.285, 5.842], [3.07, 3.968, 13.424], [0.72, 1.078, 9.933], [7.275, 6.494, 6.183], [5.156, 7.571, 13.926], [3.855, 2.85, 16.05], [2.263, 4.556, 7.438], [8.531, 4.134, 7.767], [7.614, 8.06, 10.305], [10.399, 9.663, 6.704], [6.222, 5.468, 5.428], [3.064, 0.186, 8.948], [8.026, 0.324, 16.362], [7.186, 9.444, 6.764], [7.579, 1.752, 20.016], [4.046, 10.236, 23.814], [2.116, 9.164, 18.021], [9.237, 8.119, 19.692], [9.283, 2.589, 21.812], [7.543, 7.796, 23.768], [7.548, 10.238, 23.817], [5.794, 3.837, 23.396], [5.65, 2.677, 19.693], [7.545, 1.178, 22.292], [0.55, 1.389, 20.188], [9.436, 1.441, 18.152], [4.044, 2.543, 23.764], [0.619, 10.492, 18.437], [4.049, 6.423, 22.291], [9.296, 0.059, 22.003], [0.29, 5.429, 16.356], [4.043, 4.986, 23.822], [0.515, 9.148, 19.959], [2.289, 2.583, 21.811], [0.549, 4.982, 23.826], [9.291, 7.837, 21.811], [5.798, 0.06, 21.999], [5.355, 2.936, 15.4], [7.275, 2.167, 13.017], [5.951, 9.37, 17.922], [2.397, 2.556, 19.748], [7.444, 6.747, 19.98], [6.13, 4.369, 18.678], [5.798, 9.088, 23.389], [5.792, 2.586, 21.808], [4.167, 5.312, 18.558], [7.544, 4.987, 23.826], [9.489, 2.747, 19.667], [4.096, 1.396, 20.218], [0.539, 2.54, 23.767], [9.293, 3.837, 23.401], [5.796, 8.098, 19.63], [5.797, 5.307, 22.007], [3.922, 3.92, 19.99], [7.546, 6.426, 22.296], [4.136, 6.678, 20.162], [3.582, 1.26, 16.265], [2.299, 9.085, 23.389], [0.55, 6.42, 22.294], [7.518, 0.252, 18.397], [5.494, 6.756, 17.887], [2.305, 7.832, 21.804], [7.538, 2.544, 23.769], [4.053, 7.793, 23.762], [9.297, 5.31, 22.014], [2.278, 7.934, 19.634], [4.045, 1.174, 22.289], [0.38, 5.506, 18.335], [0.519, 6.64, 20.147], [4.032, 9.158, 19.652], [2.33, 1.141, 18.393], [0.554, 7.791, 23.761], [3.93, 9.253, 16.201], [2.297, 5.305, 22.004], [9.296, 9.089, 23.394], [0.841, 3.778, 19.298], [9.351, 6.808, 18.192], [0.547, 10.232, 23.82], [7.547, 5.76, 17.944], [4.018, 10.388, 17.953], [5.712, 1.328, 18.205], [2.294, 0.057, 22.0], [0.545, 1.172, 22.294], [2.295, 3.836, 23.397], [2.339, 6.282, 18.316], [5.798, 7.835, 21.804], [9.835, 3.039, 15.992], [8.932, 4.403, 18.765], [1.771, 3.719, 12.574], [7.529, 7.553, 16.63], [2.807, 3.369, 14.923], [9.509, 4.745, 15.301], [8.939, 8.284, 12.479], [9.643, 1.31, 15.962], [8.397, 8.969, 15.886], [5.59, 8.086, 16.003], [5.716, 9.655, 10.928], [9.254, 9.396, 18.014], [0.137, 4.775, 12.199], [5.582, 2.202, 13.719], [5.903, 9.379, 12.933], [9.882, 8.476, 14.939], [3.402, 5.578, 13.605], [2.492, 10.395, 15.136], [7.51, 9.354, 19.926], [3.619, 3.706, 17.401], [0.691, 0.326, 16.266], [4.997, 0.532, 13.734]]}, "structure_after_r2SCAN": {"cell_angstrom": [10.5, 10.5, 29.0], "elements": "O O O O O O Si O O O O Si O Si O O O O O O Si Si O O O Si O O Si Si O O Si O O O Si Si O O O Si O Si O Si O O O O O Si Si Si O O Si Si O Si O Si O Si O O O Si O O O Si O O O Hf O O O Hf Hf Hf O O O Hf Hf O O O O O O O O O O O Hf O O Hf O Hf O Hf O O Hf Hf O O Hf O O Hf Hf Hf O O O O O Hf Hf Hf O O O O O O Hf O O O Hf Hf O O Hf Hf O O O O O O O Ti O Ti Ti In O O In Ti In O O In O O O O", "tags": "1000110101101101010001000110101111010011010010111001100011011011001000101211222212112122121222211111122121122121211221122221211112122112111222121111111111111111111111", "positions_angstrom": [[9.461, 1.173, 14.132], [0.661, 9.747, 8.15], [6.392, 0.08, 5.885], [7.056, 6.276, 7.774], [10.131, 6.066, 13.72], [6.402, 4.851, 9.692], [3.548, 4.322, 8.396], [2.183, 10.179, 13.184], [1.014, 5.761, 5.527], [1.819, 9.286, 10.664], [8.247, 5.123, 16.146], [2.032, 4.522, 5.826], [3.641, 8.123, 12.22], [6.228, 8.734, 9.729], [0.21, 8.219, 6.032], [8.719, 1.942, 9.387], [8.786, 9.761, 6.874], [3.788, 5.353, 9.608], [6.623, 9.384, 8.299], [3.448, 2.837, 9.044], [7.683, 5.137, 8.705], [4.342, 6.766, 12.877], [4.848, 4.446, 7.427], [6.923, 8.059, 5.949], [3.56, 4.6, 5.174], [10.244, 6.364, 9.511], [7.102, 9.369, 14.316], [0.083, 6.417, 7.938], [1.566, 10.268, 9.409], [8.781, 2.547, 7.899], [5.268, 6.118, 11.722], [4.464, 3.383, 12.491], [2.198, 8.928, 12.194], [1.185, 7.801, 12.733], [0.452, 0.403, 5.771], [0.73, 5.515, 10.433], [10.4, 6.648, 6.328], [6.131, 1.59, 6.452], [10.11, 7.91, 9.988], [9.202, 3.811, 13.496], [1.228, 3.154, 5.377], [9.009, 8.636, 10.901], [7.602, 1.926, 7.011], [0.953, 1.858, 6.338], [9.138, 10.25, 10.829], [5.069, 4.354, 5.82], [8.787, 5.674, 9.754], [5.304, 7.422, 9.485], [9.752, 2.205, 11.695], [2.431, 1.623, 6.947], [10.278, 2.245, 7.392], [9.717, 1.203, 10.429], [8.894, 2.264, 13.093], [3.51, 1.493, 8.139], [5.62, 2.829, 5.5], [5.017, 1.381, 7.605], [10.267, 7.659, 13.464], [5.225, 5.927, 10.108], [8.871, 6.285, 5.842], [3.132, 4.012, 13.212], [0.738, 1.07, 9.923], [7.275, 6.494, 6.183], [5.261, 7.522, 13.989], [4.221, 3.07, 15.817], [2.263, 4.556, 7.438], [8.531, 4.134, 7.767], [7.575, 8.146, 10.41], [10.399, 9.663, 6.704], [6.222, 5.468, 5.428], [3.064, 0.186, 8.948], [8.337, 0.325, 16.328], [7.186, 9.444, 6.764], [7.911, 1.923, 19.956], [4.372, 10.43, 23.764], [2.461, 9.357, 17.97], [9.583, 8.307, 19.673], [9.608, 2.784, 21.762], [7.868, 7.99, 23.718], [7.874, 10.433, 23.766], [6.12, 4.032, 23.346], [5.977, 2.857, 19.625], [7.871, 1.373, 22.241], [0.837, 1.562, 20.123], [9.729, 1.695, 18.001], [4.37, 2.738, 23.713], [0.958, 10.655, 18.399], [4.374, 6.618, 22.24], [9.621, 0.254, 21.952], [0.542, 5.55, 16.309], [4.369, 5.181, 23.772], [0.924, 9.319, 19.951], [2.614, 2.778, 21.761], [0.875, 5.177, 23.776], [9.616, 8.031, 21.761], [6.123, 0.255, 21.949], [5.647, 3.055, 14.999], [7.324, 2.023, 12.757], [6.248, 9.546, 17.874], [2.676, 2.708, 19.72], [7.772, 6.938, 19.933], [6.464, 4.582, 18.679], [6.124, 9.283, 23.338], [6.117, 2.781, 21.758], [4.482, 5.516, 18.418], [7.87, 5.182, 23.776], [9.792, 2.922, 19.568], [4.415, 1.59, 20.18], [0.865, 2.735, 23.717], [9.618, 4.032, 23.351], [6.104, 8.288, 19.597], [6.123, 5.502, 21.956], [4.184, 4.056, 19.741], [7.871, 6.621, 22.246], [4.468, 6.848, 20.1], [3.958, 1.529, 16.256], [2.625, 9.28, 23.339], [0.875, 6.615, 22.244], [7.836, 0.371, 18.356], [5.84, 6.953, 17.811], [2.63, 8.027, 21.754], [7.864, 2.739, 23.719], [4.378, 7.988, 23.712], [9.623, 5.505, 21.964], [2.619, 8.118, 19.581], [4.371, 1.369, 22.239], [0.681, 5.702, 18.271], [0.824, 6.815, 20.096], [4.352, 9.353, 19.604], [2.665, 1.349, 18.33], [0.88, 7.986, 23.711], [4.233, 9.512, 16.105], [2.623, 5.5, 21.954], [9.622, 9.284, 23.344], [1.161, 3.924, 19.137], [9.654, 7.05, 18.113], [0.873, 10.427, 23.77], [7.874, 5.96, 17.905], [4.334, 10.596, 17.88], [6.035, 1.531, 18.149], [2.619, 0.252, 21.95], [0.87, 1.367, 22.243], [2.621, 4.031, 23.346], [2.644, 6.477, 18.25], [6.124, 8.03, 21.754], [10.261, 3.131, 15.792], [9.26, 4.635, 18.771], [1.784, 3.647, 12.488], [7.796, 7.792, 16.385], [3.065, 3.332, 14.702], [9.764, 4.826, 15.273], [9.116, 8.15, 12.431], [9.965, 1.418, 15.92], [8.476, 9.175, 15.442], [5.788, 8.21, 15.96], [5.64, 9.768, 10.819], [9.624, 9.702, 18.213], [0.106, 4.646, 12.13], [5.62, 2.277, 13.363], [5.689, 9.432, 12.808], [10.067, 8.549, 14.791], [3.351, 5.636, 13.437], [2.918, 10.741, 14.956], [7.777, 9.527, 19.913], [4.143, 4.17, 16.974], [1.02, 0.502, 16.191], [4.808, 0.664, 13.562]]}, "run_times": ["melt and quench of 2 cells with the learned potential PET-MAD, 64 runs (166 atoms): 2,006 to 6,057 s each on 4 vCPUs (AMD EPYC, Intel Xeon).", "r²SCAN relaxation, 127 runs (166 atoms): 87 to 971 s each on 16 vCPUs (AMD EPYC, Intel Xeon).", "HSE06 single point, 4 runs (166 atoms): 554 to 1,938 s each on 16 vCPUs (AMD EPYC, Intel Xeon)."]}